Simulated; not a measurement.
{"formula": "HfAl2", "space_group": "I4_1/amd", "property": "electric field gradients and quadrupole couplings", "method": {"name": "r²SCAN", "program": "dft", "known_error": "In our tests on 74 crystals, 83 quadrupole couplings of various elements lay typically 10% from the measured ones, and within 25% four times in five, though small ones can be far off."}, "notes": ["The gradients are for atoms at rest. Vzz is the tensor's principal value of largest size. A coupling is the size of eQVzz/h, for the isotope's tabulated quadrupole moment Q (Stone, IAEA, INDC(NDS)-0833, 2021). A site's number counts its element's sites in the structure's order.", "Spin–orbit coupling is left out, which can move the gradients at and beside Hf. In our tests it moved some heavy elements' by next to nothing, and Bi's in Bi₂Se₃ by over half."], "caution": "Some of these results are doubtful; see the notes after them.", "structure": {"origin_choice": 2, "cell": {"a": 4.081, "c": 25.138}, "sites": [["Hf", "8e", 0, 0.25, 0.2978], ["Al", "8e", 0, 0.25, 0.1247], ["Al", "8e", 0, 0.25, 0.789]], "relaxed_in": "r²SCAN", "starting_structure": "a calculated one from the Alexandria database"}, "values": {"sites": {"Hf": {"Vzz_1e21_V_per_m2": -8.3, "asymmetry": 0.49, "isotope": "177Hf", "quadrupole_coupling_size_MHz": 676, "highest_NQR_line_MHz": 141}, "Al1": {"Vzz_1e21_V_per_m2": 3.05, "asymmetry": 0.37, "Vzz_axis": "at right angles to c", "isotope": "27Al", "quadrupole_coupling_size_MHz": 10.8, "highest_NQR_line_MHz": 3.16}, "Al2": {"Vzz_1e21_V_per_m2": 2.04, "asymmetry": 0.86, "Vzz_axis": "along c", "isotope": "27Al", "quadrupole_coupling_size_MHz": 7.22, "highest_NQR_line_MHz": 1.95}}}, "ground_state": {"method": "r²SCAN", "program": "dft", "energy_above_hull_meV_per_atom": 37, "magnetic_order": "none"}, "notes_on_the_results": {"notes": ["By Löwdin's projections, Al1's p orbital along the axis of Vzz holds 0.61 electrons, and the two across it 0.78 each on average; Al2's p orbital along the axis of Vzz holds 0.67 electrons, and the two across it 0.79 each on average. These counts move charge from anions to cations, so they compare only between sites with like neighbours, and to about 0.03 electron. In our tests an imbalance of under 0.2 electron followed the gradient poorly.", "At Hf, a coarser mesh of k-points may change the gradient by up to a quarter, or by 0.04 × 10²¹ V/m² where it is small.", "Where the asymmetry is near 1, Vzz's sign and axis say little.", "The remaining notes are on the crystal's structure and ground state.", "The crystal lies 37 meV per atom above another structure of this formula, one from the Materials Project in space group P6_3/mmc."]}, "run_times": {"this_property": ["r²SCAN single point with electric field gradients (12 atoms, 1,024 k-points): 13 s on 16 vCPUs (Intel Xeon).", "r²SCAN single point with electric field gradients (12 atoms, 576 k-points): 33 s on 4 vCPUs (Intel Xeon).", "r²SCAN single point (12 atoms, 576 k-points): 42 s on 4 vCPUs (Intel Xeon).", "Together these used 8.5 vCPU-minutes."]}}